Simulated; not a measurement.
{"formula": "Ag3NbS4", "space_group": "P-43m", "property": "Raman spectrum", "method": {"name": "harmonic modes at Γ, from force constants by displacements in r²SCAN+rVV10, and Born charges and Raman tensors by perturbation theory in r²SCAN, with Placzek's formula for a powder's areas at 532 nm and 300 K, off resonance", "program": "The DFT code, with our own scripts for the modes, their symmetries and their areas", "known_error": "In our tests on 40 insulators, half of 110 measured Raman lines were met within 1.4%, and nine in ten within 7%; the line of largest area was the one that is measured strongest in 8 of 10 crystals (whose spectra we took from memory), and no efficiency was set against a measured one."}, "notes": ["Strongest means of largest area. Widths aren't calculated, and a narrow line may stand taller.", "Only a few kinds of bond are examined in naming a mode's motion, so it may also stretch others.", "Stability away from Γ wasn't calculated.", "The remaining notes are on the crystal's structure and ground state.", "r²SCAN+rVV10 puts Cu's and Ag's filled d levels too high, so such a compound's gap is typically 0.6 to 1.1 eV too narrow, and can close."], "caution": "Some of these results are doubtful; see the notes after them.", "values": {"lines_allowed_by_symmetry": 6, "strongest_line_cm-1": 274, "strongest_line_percent_of_area": 44, "strongest_line_efficiency_1e-9_per_cm_per_sr": 1200, "total_efficiency_1e-9_per_cm_per_sr": 2700, "lines": [{"frequency_cm-1": 100, "symmetry": "T2", "area_percent_of_strongest": 36, "kinetic_energy_and_motion": "Ag 86%"}, {"frequency_cm-1": 141, "symmetry": "T2", "area_percent_of_strongest": 18, "kinetic_energy_and_motion": "Ag 45%, Nb 33%, S 22%"}, {"frequency_cm-1": 262, "symmetry": "T2", "area_percent_of_strongest": "<1", "kinetic_energy_and_motion": "S 87%"}, {"frequency_cm-1": 274, "symmetry": "E", "area_percent_of_strongest": 100, "kinetic_energy_and_motion": "S 100%"}, {"frequency_cm-1": 383, "symmetry": "A1", "area_percent_of_strongest": 71, "kinetic_energy_and_motion": "S 100%; stretches Nb–S"}, {"frequency_cm-1": 386, "symmetry": "T2", "area_percent_of_strongest": 1, "kinetic_energy_and_motion": "S 65%, Nb 34%; stretches Nb–S"}], "optical_modes_by_where_symmetry_allows_them": {"Raman": "A1 + E", "Raman and infrared": "4T2", "neither Raman nor infrared": "2T1"}, "mean_electronic_permittivity": 4.83}, "structure": {"cell": {"a": 5.988}, "sites": [["Ag", "3c", 0, 0.5, 0.5], ["Nb", "1b", 0.5, 0.5, 0.5], ["S", "4e", 0.2741, 0.2741, 0.2741]], "relaxed_in": "r²SCAN+rVV10", "starting_structure": "a calculated one, made by putting other elements into a structure from the Materials Project or the Crystallography Open Database and relaxing it with the learned potential PET-OMat"}, "ground_state": {"method": "r²SCAN+rVV10", "program": "dft", "energy_above_hull_meV_per_atom": 41, "magnetic_order": "none"}, "notes_on_the_results": {"notes": ["The line at 383 cm⁻¹ is 71% as strong as the strongest, so the calculation's error could make them change places.", "With a least direct gap of only 2.17 eV in r²SCAN+rVV10, the Raman strengths are rough, and in our test a gap of 1.2 eV gave ZnO the wrong strongest line. They grow fast as a gap narrows, so any error in the gap shows in them, and a laser of 2.33 eV that is near the real gap, or above it, gives other strengths, by resonance.", "Polar modes are given at their transverse frequencies, with only the Raman area that is scattered within about 15 cm⁻¹ of those. Their longitudinal and oblique waves scatter at other frequencies, up to 397 cm⁻¹, and are left out of the lines, the total and the shares."]}, "run_times": {"this_property": ["r²SCAN+rVV10 finite-difference Γ-point phonons with their ground state (8 atoms, 5×5×5 k-mesh): 62 s on 16 vCPUs (Intel Xeon).", "r²SCAN DFPT permittivity and Born charges with their ground state (8 atoms, 5×5×5 k-mesh, further k-points of its own for the field's response): 23 s on 4 vCPUs (AMD EPYC).", "r²SCAN DFPT Raman tensors and χ⁽²⁾ with their ground state (8 atoms, 4×4×4 k-mesh, further k-points of its own for the field's response): 64 s on 16 vCPUs (Intel Xeon).", "Together these used 35 vCPU-minutes."]}}